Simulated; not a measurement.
{"formula": "Ac2HgO4", "space_group": "C2/m", "property": "effective masses", "method": {"name": "r²SCAN without spin–orbit coupling or phonons, as the bare bands' conductivity masses, averaged over each edge's carriers at 300 K", "program": "The DFT code and BoltzTraP2 26.3.1"}, "notes": ["A carrier's mass is the harmonic mean over directions.", "The distance to the next band is the least at one k-point, among the states within 0.1 eV of the edge.", "Spin–orbit coupling on its heavy atoms can change the masses markedly.", "Coordinates of k are in the reciprocal axes of the conventional cell.", "The remaining notes are on the crystal's structure and ground state.", "The gap in r²SCAN is typically 20 to 30% too narrow, by our tests."], "caution": "Some of these results are doubtful; see the notes after them.", "values": {"electron_mass_mₑ": 0.95, "electron_masses_by_direction_mₑ": {"at 5° from [10−1]": 0.65, "along b": 0.96, "at 20° from the normal to the ab plane": 1.7}, "electron_density_of_states_mass_mₑ": 0.96, "effective_density_of_conduction_states_at_300_K_per_cm3": 2.4e+19, "conduction_bottom_at": "Γ", "distance_to_the_next_conduction_band_eV": 1.23, "hole_mass_mₑ": 7.7, "hole_masses_by_direction_mₑ": {"along b": 5.2, "at 3° from a": 5.7, "at 3° from the normal to the ab plane": 46}, "hole_density_of_states_mass_mₑ": 11, "effective_density_of_valence_states_at_300_K_per_cm3": 9.7e+20, "valence_top_at": "near k = (1, 0.39, 0)", "distance_to_the_next_valence_band_eV": 0.01}, "structure": {"cell": {"a": 14.458, "b": 4.087, "c": 10.606, "beta": 119.13}, "sites": [["Hg", "4i", 0.118, 0, 0.1628], ["Ac", "4i", 0.1592, 0, 0.798], ["Ac", "4i", 0.3805, 0, 0.5468], ["O", "4i", 0.0384, 0, 0.2707], ["O", "4i", 0.2044, 0, 0.0646], ["O", "4i", 0.2228, 0, 0.606], ["O", "4i", 0.4203, 0, 0.3446]], "relaxed_in": "r²SCAN", "starting_structure": "a calculated one from the Alexandria database"}, "ground_state": {"method": "r²SCAN", "program": "dft", "energy_above_hull_meV_per_atom": 0, "magnetic_order": "none"}, "notes_on_the_results": {"on_the_method": {"known_error": "We have no test on bands as narrow as its holes', whose masses depend strongly on the functional, and whose real carriers often hop as small polarons, while in our tests the electrons' masses of 12 semiconductors were 8% off HSE06's."}}, "run_times": {"this_property": ["r²SCAN single point with band energies, 5 runs (14 atoms, 36 k-points): from 18 s (bands at 58 k-points) to 56 s (bands at 320 k-points) on 16 vCPUs (Intel Xeon), summing to 3.1 min.", "r²SCAN single point with band energies (14 atoms, 36 k-points, bands at 1 k-point): 28 s on 4 vCPUs (Intel Xeon).", "BoltzTraP2, band interpolation and Boltzmann transport (14 atoms, 7 bands, 537 irreducible k-points): 6 s on 4 vCPUs (AMD EPYC).", "Together these used 52 vCPU-minutes."]}}